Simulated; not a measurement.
{"formula": "BaAgP", "space_group": "I4_1md", "property": "Bader charges", "method": {"name": "r²SCAN+rVV10, with Bader's analysis of the density", "program": "our DFT code", "known_error": "In our tests on over 100 crystals, our DFT code's and VASP's mean charges of an element differed by 0.01 e in the median, and by about 0.3 e at most, in perchlorates, where our DFT code's match a calculation with all the electrons."}, "notes": ["A Bader charge is not an oxidation state: in a salt it's usually smaller, and in an alloy it also counts how the atoms share the space.", "Our own script averages the atoms' charges, and gives any maximum of the density on a bond between two like atoms of a non-metal or metalloid to those atoms."], "caution": "The crystal's structure or ground state is in some doubt; see the notes after the results.", "values": {"mean_charges_e": {"Ba": 1.33, "Ag": -0.16, "P": -1.17}, "mean_basin_volumes_Å3": {"Ba": 26.3, "Ag": 23.1, "P": 27.6}}, "structure": {"cell": {"a": 4.468, "c": 15.429}, "sites": [["Ba", "4a", 0, 0, 0], ["Ag", "4a", 0, 0, 0.4154], ["P", "4a", 0, 0, 0.5829]], "relaxed_in": "r²SCAN+rVV10", "starting_structure": "a calculated one from the Alexandria database"}, "ground_state": {"method": "r²SCAN+rVV10", "program": "our DFT code", "energy_above_hull_meV_per_atom": 36, "magnetic_order": "none"}, "notes_on_the_results": {"notes": ["The remaining notes are on the crystal's structure and ground state.", "The crystal lies 36 meV per atom above another structure of this formula, a measured one (COD 7209317) in space group P6_3/mmc.", "In r²SCAN+rVV10, a gap as narrow as this crystal's is often half the real one, or less."]}, "run_times": {"this_property": ["Our DFT code, r²SCAN+rVV10 single point with Bader charges (6 atoms, 243 k-points): 14 s on 4 vCPUs (AMD EPYC)."]}}